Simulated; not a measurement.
{"formula": "ZnS", "space_group": "P3m1", "property": "relaxed structure and formation energy", "method": {"name": "r²SCAN", "program": "dft", "known_error": "On compounds other than oxides and halides in our tests, it missed measured formation enthalpies by 0.06 eV per atom and volumes by 1.6% on average. Its competing phases and elements may have used any of our builds. Put on one zero, their energies agreed within 0.13 meV per atom in nine of ten, but about one magnetic run in fifty ended in another state."}, "notes": ["A learned potential took the relaxation's first steps, and DFT finished it. No distortion of lower symmetry was looked for, except any that an order of spins or orbitals brings, so the crystal may be unstable against one.", "The hull is built from a list of measured and predicted phases of these elements, in the same method. Most of those were relaxed by a learned potential and then loosely by DFT, which in a few left the potential's cell as it was.", "A label such as Zn1 counts that element's sites, in the structure's order.", "The formation energy is relative to hcp Zn and orthorhombic S₈.", "The gap in r²SCAN is typically 20 to 30% too narrow, by our tests."], "structure": {"cell": {"a": 3.81, "c": 74.755}, "sites": [["Zn", "1a", 0, 0, 0], ["Zn", "1a", 0, 0, 0.0834], ["Zn", "1a", 0, 0, 0.1667], ["Zn", "1a", 0, 0, 0.2501], ["Zn", "1a", 0, 0, 0.375], ["Zn", "1a", 0, 0, 0.4584], ["Zn", "1a", 0, 0, 0.625], ["Zn", "1a", 0, 0, 0.7084], ["Zn", "1a", 0, 0, 0.8751], ["Zn", "1b", "1/3", "2/3", 0.0417], ["Zn", "1b", "1/3", "2/3", 0.2084], ["Zn", "1b", "1/3", "2/3", 0.3334], ["Zn", "1b", "1/3", "2/3", 0.5], ["Zn", "1b", "1/3", "2/3", 0.5834], ["Zn", "1b", "1/3", "2/3", 0.75], ["Zn", "1b", "1/3", "2/3", 0.8334], ["Zn", "1b", "1/3", "2/3", 0.9168], ["Zn", "1c", "2/3", "1/3", 0.1251], ["Zn", "1c", "2/3", "1/3", 0.2917], ["Zn", "1c", "2/3", "1/3", 0.4167], ["Zn", "1c", "2/3", "1/3", 0.5417], ["Zn", "1c", "2/3", "1/3", 0.6667], ["Zn", "1c", "2/3", "1/3", 0.7917], ["Zn", "1c", "2/3", "1/3", 0.9584], ["S", "1a", 0, 0, 0.0312], ["S", "1a", 0, 0, 0.1146], ["S", "1a", 0, 0, 0.198], ["S", "1a", 0, 0, 0.2813], ["S", "1a", 0, 0, 0.4062], ["S", "1a", 0, 0, 0.4896], ["S", "1a", 0, 0, 0.6562], ["S", "1a", 0, 0, 0.7396], ["S", "1a", 0, 0, 0.9063], ["S", "1b", "1/3", "2/3", 0.073], ["S", "1b", "1/3", "2/3", 0.2397], ["S", "1b", "1/3", "2/3", 0.3646], ["S", "1b", "1/3", "2/3", 0.5312], ["S", "1b", "1/3", "2/3", 0.6146], ["S", "1b", "1/3", "2/3", 0.7812], ["S", "1b", "1/3", "2/3", 0.8646], ["S", "1b", "1/3", "2/3", 0.948], ["S", "1c", "2/3", "1/3", 0.1563], ["S", "1c", "2/3", "1/3", 0.323], ["S", "1c", "2/3", "1/3", 0.448], ["S", "1c", "2/3", "1/3", 0.573], ["S", "1c", "2/3", "1/3", 0.698], ["S", "1c", "2/3", "1/3", 0.823], ["S", "1c", "2/3", "1/3", 0.9896]], "relaxed_in": "r²SCAN", "before_relaxation": {"source": "a calculated one from the Materials Project", "space_group": "P3m1", "cell": {"a": 3.807, "c": 74.791}, "sites": [["Zn", "1a", 0, 0, 0], ["Zn", "1a", 0, 0, 0.0834], ["Zn", "1a", 0, 0, 0.1667], ["Zn", "1a", 0, 0, 0.25], ["Zn", "1a", 0, 0, 0.375], ["Zn", "1a", 0, 0, 0.4584], ["Zn", "1a", 0, 0, 0.625], ["Zn", "1a", 0, 0, 0.7084], ["Zn", "1a", 0, 0, 0.875], ["Zn", "1b", "1/3", "2/3", 0.0417], ["Zn", "1b", "1/3", "2/3", 0.2084], ["Zn", "1b", "1/3", "2/3", 0.3334], ["Zn", "1b", "1/3", "2/3", 0.5], ["Zn", "1b", "1/3", "2/3", 0.5834], ["Zn", "1b", "1/3", "2/3", 0.75], ["Zn", "1b", "1/3", "2/3", 0.8334], ["Zn", "1b", "1/3", "2/3", 0.9167], ["Zn", "1c", "2/3", "1/3", 0.125], ["Zn", "1c", "2/3", "1/3", 0.2917], ["Zn", "1c", "2/3", "1/3", 0.4167], ["Zn", "1c", "2/3", "1/3", 0.5417], ["Zn", "1c", "2/3", "1/3", 0.6667], ["Zn", "1c", "2/3", "1/3", 0.7917], ["Zn", "1c", "2/3", "1/3", 0.9584], ["S", "1a", 0, 0, 0.0312], ["S", "1a", 0, 0, 0.1145], ["S", "1a", 0, 0, 0.1979], ["S", "1a", 0, 0, 0.2812], ["S", "1a", 0, 0, 0.4062], ["S", "1a", 0, 0, 0.4895], ["S", "1a", 0, 0, 0.6562], ["S", "1a", 0, 0, 0.7396], ["S", "1a", 0, 0, 0.9062], ["S", "1b", "1/3", "2/3", 0.0729], ["S", "1b", "1/3", "2/3", 0.2396], ["S", "1b", "1/3", "2/3", 0.3646], ["S", "1b", "1/3", "2/3", 0.5312], ["S", "1b", "1/3", "2/3", 0.6145], ["S", "1b", "1/3", "2/3", 0.7812], ["S", "1b", "1/3", "2/3", 0.8645], ["S", "1b", "1/3", "2/3", 0.9479], ["S", "1c", "2/3", "1/3", 0.1562], ["S", "1c", "2/3", "1/3", 0.3229], ["S", "1c", "2/3", "1/3", 0.4479], ["S", "1c", "2/3", "1/3", 0.5729], ["S", "1c", "2/3", "1/3", 0.6979], ["S", "1c", "2/3", "1/3", 0.8229], ["S", "1c", "2/3", "1/3", 0.9895]]}}, "values": {"formation_energy_eV_per_atom": -0.981, "energy_above_hull_meV_per_atom": 0, "cohesive_energy_eV_per_atom": 3.19, "band_gap_eV": 2.73, "gap_is_direct": true, "least_direct_gap_eV": 2.73, "density_g_per_cm3": 4.13, "volume_Å3_per_atom": 19.57, "magnetic_order": "none", "dimensions_of_bonding": 3, "is_polar": true, "nearest_neighbours_Å": {"Zn–S": 2.33}, "neighbours": {"Zn1, Zn2, Zn3, Zn4, Zn5, Zn6, Zn7, Zn8, Zn9, Zn10, Zn11, Zn12, Zn13, Zn14, Zn15, Zn16, Zn17, Zn18, Zn19, Zn20, Zn21, Zn22, Zn23 and Zn24": "4 S at 2.33 to 2.34 Å [ZnS₄ tetrahedron]", "S1, S2, S3, S4, S5, S6, S7, S8, S9, S10, S11, S12, S13, S14, S15, S16, S17, S18, S19, S20, S21, S22, S23 and S24": "4 Zn at 2.33 to 2.34 Å"}, "shortest_distances_of_other_pairs_Å": {"Zn–Zn": 3.81}, "lowest_mixture_of_other_formulas": [{"formula": "ZnS2", "space_group": "Pa-3", "share_of_atoms": 0.75, "formation_energy_eV_per_atom": -0.51, "structure_is_from": "the Materials Project"}, {"formula": "Zn", "share_of_atoms": 0.25}], "energy_above_that_mixture_meV_per_atom": -598}, "measured": ["Measured on ZnS (zincblende, F-43m): band gap 3.8 eV (direct).", "Measured on ZnS (zinc blende, F-43m): band gap 3.68 eV (direct, bulk).", "Measured on ZnS (phase not stated): band gap 3.67 eV.", "Measured on ZnS (zincblende, F-43m): band gap 3.66 eV (300 K).", "Measured on ZnS (zincblende, F-43m): band gap 3.68 eV (300 K).", "Measured on ZnS (β, F-43m): band gap 3.6 eV (0 K).", "Measured on ZnS (sphalerite, F-43m): cohesive energy 3.17 eV per atom.", "Measured on ZnS (phase not stated): cohesive energy 3.18 eV per atom (bulk 3D crystal).", "Measured on ZnS (phase not stated): cohesive energy 145.8 kcal/mol.", "Measured on ZnS (phase not stated): density 4.088 g/cm³ (single crystal, 300 K).", "Measured on ZnS (phase not stated): density 4.1 g/cm³ (Ag-activated, small amount).", "Measured on ZnS (phase not stated): density 4.11 g/cm³ (Irtran-2).", "Measured on ZnS (F-43m): formation enthalpy -206.1 kJ/mol.", "Measured on ZnS (phase not stated): formation enthalpy -202.9 kJ/mol (298 K).", "Measured on ZnS (sphalerite, F-43m): formation enthalpy -206 kJ/mol (298 K).", "Measured on ZnS (16-layer polytype, P63mc): volume 19.78 Å³/atom (diffraction)."], "notes_on_the_results": {"notes": ["Through its 4 S, each Zn shares corners with 12 Zn (Zn–S–Zn 109 to 110°).", "Another structure of this formula, a measured one (COD 9000107) in space group F-43m, lies 1 meV per atom below the crystal, which counts as a tie, and has nearly the same volume.", "No moments survive from a start with parallel spins.", "The band gap is direct, at Γ."]}, "run_times": {"relaxation_and_ground_state": ["The learned potential PET-MAD, first guess at the structure, which DFT may not use (48 atoms): 22 s on 4 vCPUs (AMD EPYC).", "r²SCAN single point, 2 runs (48 atoms): 13 s (100 k-points) and 16 s (36 k-points, spin-polarised) on 16 vCPUs (AMD EPYC).", "r²SCAN relaxation (48 atoms, 36 k-points, 4 steps): 13 s on 16 vCPUs (AMD EPYC).", "r²SCAN single point with band energies, 2 runs (48 atoms, 36 k-points): 16 s (bands at 8 k-points) and 24 s (bands at 28 k-points) on 16 vCPUs (AMD EPYC).", "Together these used 23 vCPU-minutes."]}}